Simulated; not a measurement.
{"formula": "AgPuO(PO4)", "space_group": "C2/c", "property": "effective masses", "method": {"name": "r²SCAN without spin–orbit coupling or phonons, as the bare bands' conductivity masses, averaged over each edge's carriers at 300 K", "program": "The DFT code and BoltzTraP2 26.3.1"}, "notes": ["A carrier's mass is the harmonic mean over directions.", "The distance to the next band is the least at one k-point, among the states within 0.1 eV of the edge.", "A density-of-states mass is that of one band with both spins which would hold as many carriers.", "The moments are held in their order, which a real crystal may have lost at 300 K. Another order, even of nearly the same energy, can halve or double a heavy mass.", "Values are capped at 50 mₑ. A heavier mass is only rough, and the interpolation's noise can make it far too light.", "In reality an actinide's 5f bands are much changed by spin–orbit coupling and by correlation, which are left out, so the figures for any edge that is made of them are only a rough guide.", "Coordinates of k are in the reciprocal axes of the conventional cell.", "The remaining notes are on the crystal's structure and ground state.", "A partly filled 5f shell has several states in r²SCAN, and a calculation can end in one that is up to 0.1 eV per atom above the lowest, with another gap and another ranking of the magnetic orders.", "r²SCAN puts the filled 5f levels of plutonium too high and the empty ones too low, so the real gap may be much wider than r²SCAN's, as it was by 1.5 to 2 eV in our tests of three dioxides.", "r²SCAN can choose the wrong magnetic order, or give one to a crystal that really has none."], "caution": "Some of these results are doubtful; see the notes after them.", "structure": {"cell": {"a": 7.623, "b": 8.902, "c": 7.997, "beta": 117.91}, "sites": [["Ag", "4e", 0, 0.3262, 0.25], ["Pu", "4a", 0, 0, 0], ["P", "4e", 0, 0.6663, 0.25], ["O", "4e", 0, 0.0814, 0.25], ["O", "8f", 0.0658, 0.2349, 0.6317], ["O", "8f", 0.1709, 0.4394, 0.88]], "relaxed_in": "r²SCAN", "starting_structure": "a calculated one from the Alexandria database"}, "values": {"electron_mass_mₑ": 6.6, "electron_masses_by_direction_mₑ": {"along c": 2.3, "normal to the bc plane": "over 50", "along b": "over 50"}, "electron_density_of_states_mass_mₑ": 10, "effective_density_of_conduction_states_at_300_K_per_cm3": 8.1e+20, "conduction_bottom_at": "zone-boundary point k = (0.5, 0.5, 0)", "distance_to_the_next_conduction_band_of_its_spin_eV": 0.2, "distance_to_the_conduction_bottom_of_the_other_spin_eV": 1.3, "hole_mass_mₑ": 5.5, "hole_masses_by_direction_mₑ": {"along c": 1.9, "along b": "over 50", "normal to the bc plane": "over 50"}, "hole_density_of_states_mass_mₑ": 9.8, "effective_density_of_valence_states_at_300_K_per_cm3": 7.7e+20, "valence_top_at": "zone-boundary point k = (0, 1, 0)", "distance_to_the_next_valence_band_of_its_spin_eV": 0.19, "distance_to_the_valence_top_of_the_other_spin_eV": 0.92}, "ground_state": {"method": "r²SCAN", "program": "dft", "energy_above_hull_meV_per_atom": 35, "magnetic_order": "ferromagnetic", "kind_of_order_is_decided_in_this_method": false}, "notes_on_the_results": {"notes": ["Electrons, whose edge lies at the zone-boundary point k = (0.5, 0.5, 0): 2.26 mₑ along c, 82 normal to the bc plane and 380 along b, with a harmonic mean of 6.55. Their density-of-states mass, that of one band with both spins which would hold as many carriers as all their valleys do, is 10.2 mₑ. At the edge's own wavevector, the next band of its spin lies 0.38 eV higher. Among the states within 0.1 eV of the edge, that vertical distance falls to about 0.20 eV. The other spin's edge lies about 1.30 eV higher.", "The valence band comes within 0.02 eV of its top at the zone-boundary point k = (0.5, 0.5, 0) too.", "Holes, whose edge lies at the zone-boundary point k = (0, 1, 0): 1.86 mₑ along c, 240 along b and 360 normal to the bc plane, with a harmonic mean of 5.51. Their band comes within 0.02 eV of that edge at the zone-boundary point k = (0.5, 0.5, 0), where the gap counts as direct. Their density-of-states mass, that of one band with both spins which would hold as many carriers as all their valleys do, is 9.76 mₑ. At the edge's own wavevector, the next band of its spin lies 0.25 eV lower. Among the states within 0.1 eV of the edge, that vertical distance falls to about 0.19 eV. The other spin's edge lies about 0.92 eV lower.", "HSE06 puts a band edge in another valley, so the masses may differ from these.", "The gap of these bands, 0.89 eV, is well under HSE06's, 2.68, so their edges may be other states than the real ones, or have other shapes.", "The remaining notes are on the crystal's structure and ground state.", "The ground state's moments on plutonium are the spins alone, without the orbital moments that spin–orbit coupling brings. The real moments on plutonium, and their order, may be quite different, or they may vanish.", "The magnetic order is undecided, since the lowest states are too close to rank with confidence."], "on_the_method": {"known_error": "We have no test on magnets or on bands as narrow as its electrons' and holes', whose masses depend strongly on the functional, and whose real carriers often hop as small polarons."}}, "run_times": {"this_property": ["r²SCAN single point with band energies, 4 runs (16 atoms, 180 k-points, spin-polarised): from 37 s (bands at 70 k-points) to 2.5 min (bands at 292 k-points) on 16 vCPUs, summing to 6.4 min.", "BoltzTraP2, band interpolation and Boltzmann transport (16 atoms, 8 bands, 326 irreducible k-points): 4 s on 4 vCPUs (Intel Xeon).", "Together these used 1.7 vCPU-hours."]}}